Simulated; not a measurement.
{"film": "amorphous In–Ga–Zn oxide (In:Ga:Zn = 2:1:3)", "defect": "an oxygen vacancy", "method": "Plane-wave PAW DFT in VASP 6.6.1, with the potentials In_d, Ga_d_GW, Zn, O and H, at 450 eV, in a periodic amorphous cell of about 72 metal atoms, made self-consistent at the one k-point (¼, ¼, ¼). Each run begins with a rough one in PBEsol, which in a charged cell gives a BRMIX warning, as it starts from neutral atoms. Every run is a single point at a structure that r²SCAN relaxed in our DFT code, in a cell that a learned potential had quenched. A defect's structure is a minimum from a search about one site. It needn't be the lowest there, nor its charge the stable one. The cell has one defect for about 100 O, and a uniform background cancels any charge. Its O are matched to the perfect film's by the least movement, which also names any vacant site, and a distance from the defect is from the nearest of that site and its H. The O K edge is the absorption of X-rays by one O's 1s electron, in the dipole approximation, as the mean of three polarisations. The cell is made self-consistent, without spin, with a whole 1s electron or half of one taken from that O and from the cell, in the meta-GGA r²SCAN or LAK. With that density held, the empty levels are found at four special k-points. A line's energy is its level, plus the cost in total energy of the whole hole in the same functional, plus one constant for each method, which puts crystalline ZnO's highest peak at 537.6 eV, the median of seven published spectra, which span 1.1 eV. Lines are Gaussians, 1 eV wide at half height, and there are no vibrations or excitations of a second electron. Everything is for 528 to 548 eV. The edge is where the cross-section first reaches 0.25 Mb, the mean energy is weighted by it, and a peak is a maximum that stands out by 3% of the highest. An initial-state shift is the depth of r²SCAN's 1s level with no hole, less the mean in the perfect cell. For that, the levels of the half of the atoms that lie furthest from the defect are aligned with the perfect cell's. The O is the hydroxyl's, or at a vacancy the one within 4 Å whose level the vacancy changes most, up or down. It's compared with the O at the same site of the perfect film. A film's spectrum would be the mean over all its O. The initial-state shifts aren't corrected for the charged defect's periodic images or background. In, Ga and Zn count as bonded to O within 2.65, 2.35 and 2.5 Å, and to H within 2.45, 2.2 and 2.25, and H to O within 1.3.", "film's_making": "The film is modelled by 7 cubic, periodic and stoichiometric cells of 162 atoms, with no surface and no hydrogen of their own. A learned potential cooled each from a melt, at 10 K/ps from 1,900 to 700 K, at no pressure. 3 more of this film's cells were dropped for beginning to crystallise. r²SCAN relaxed the cells to zero pressure, though a cube keeps a shear stress of about 1 GPa, and aged them: it put a vacancy (neutral, and +2) or a proton at each O, or a hydride beside each metal atom, relaxed, undid that and relaxed again, and kept any form that was over 0.04 eV lower with no O–O or metal–metal bond. A wider search can still find lower ones. A sputtered or ALD film isn't made so, and its structure may differ.", "known_errors": "At three sites in r²SCAN with a whole hole, a 3×3×3 mesh in place of the four k-points changed the cross-section by 1% on average, and moved the edge and peaks by at most 0.1 eV, though a faint peak can come or go. No larger cell was tried, and no second code has repeated a spectrum.", "lab_check": "Six measured peaks of crystalline β-Ga₂O₃, In₂O₃ and Mg(OH)₂ were compared with our nearest ones. On the scale that we had fixed beforehand, from the highest peaks of ZnO and MgO, r²SCAN's with a whole hole were 1.0 eV off on average, or 30% of the peaks' spacing, which misses our bar of 15%. That matched different peaks of MgO, so after seeing the spectra we set the scale here on ZnO alone. On it the miss is 0.5 eV (15%) with a whole hole in either functional, which is no fresh test. Half a hole does as well on the oxides, but gives no separate first peak in the hydroxide. The heights weren't checked, and we found no measured spectrum of a film like these or of a defect.", "series": "O K edges: oxygen vacancies in amorphous In–Ga–Zn oxide (In:Ga:Zn = 2:1:3)", "cell": {"name": "cell 7, site 72, from a later search", "atoms_with_no_defect": "In24 Ga12 Zn36 O90", "side_Å": 12.76, "film's_density_g/cm³": 6.06}, "charge": "+2", "metals_about_the_vacant_site_in_the_perfect_film": "Ga2Zn2", "atoms_within_4_Å_of_the_defect_or_described_below,_by_their_numbers_in_this_cell,_xyz_in_Å": "the vacant site: 0.00 0.00 0.00; Ga 31: -1.66 -0.02 1.01; O 152: -1.41 -1.42 -0.31; O 150: 1.31 -1.67 -0.69; O 130: -0.51 1.25 1.80; Zn 37: 0.83 2.15 0.67; Ga 35: -0.12 -1.59 -1.85; Zn 52: 2.16 -1.02 0.86; O 72: 0.67 2.35 -1.21; O 94: 2.20 0.97 1.42; O 153: -2.80 1.14 0.17; O 127: -1.50 -0.42 -2.72; O 89: -1.98 -1.15 2.46; O 78: 1.62 -1.49 2.72; Zn 50: 2.35 1.83 -1.94; Zn 45: -0.22 -2.03 2.95; Zn 58: -1.73 -3.10 0.61; In 10: -2.83 1.34 -1.98; Zn 41: -2.89 -1.64 -1.71", "about_this_form": ["The film doesn't go back once this defect is undone, so its changes include a lasting rearrangement."], "O": "atom 127", "is": "the most changed O within 4 Å", "neighbours_(and_how_many_O_each_metal_has)": "Zn at 1.94 Å (4 O), Ga at 2.01 Å (5 O), Zn at 2.12 Å (4 O), In at 2.33 Å (6 O)", "from_the_defect_Å": 3.14, "in_the_perfect_film": "Zn at 1.89 Å (3 O), Ga at 1.90 Å (5 O), In at 2.12 Å (6 O)", "moved_from_there_Å": 0.43, "initial-state_shift_in_r²SCAN_eV": 0.55, "of_which_the_change_from_the_perfect_film_eV": 0.56, "absorption_in_the_perfect_film": {"cross-section_in_Mb_at_every_0.5_eV_from_528_eV": {"r²SCAN, whole hole": "0.00 0.00 0.00 0.00 0.00 0.01 0.05 0.15 0.40 0.82 1.07 1.04 0.87 0.67 0.52 0.52 0.63 0.65 0.59 0.60 0.74 0.78 0.70 0.61 0.58 0.61 0.59 0.55 0.48 0.43 0.43 0.43 0.39 0.33 0.32 0.33 0.33 0.35 0.37 0.34 0.32", "r²SCAN, half a hole": "0.00 0.00 0.00 0.00 0.01 0.04 0.08 0.17 0.37 0.67 0.99 1.20 1.03 0.77 0.63 0.62 0.66 0.67 0.63 0.73 0.90 0.92 0.82 0.72 0.74 0.77 0.76 0.68 0.60 0.58 0.58 0.55 0.46 0.41 0.39 0.38 0.40 0.42 0.39 0.37 0.36", "LAK, whole hole": "0.00 0.00 0.00 0.00 0.00 0.01 0.06 0.19 0.49 0.93 1.10 1.03 0.83 0.58 0.43 0.48 0.61 0.62 0.57 0.60 0.74 0.77 0.68 0.60 0.56 0.57 0.55 0.51 0.46 0.42 0.42 0.42 0.37 0.31 0.31 0.33 0.34 0.36 0.37 0.34 0.32"}, "peaks_in_eV_(and_Mb)": {"r²SCAN, whole hole": "533.1 (1.08), 536.3 (0.65), 538.3 (0.79), 546.9 (0.37)", "r²SCAN, half a hole": "533.5 (1.20), 536.3 (0.67), 538.3 (0.93), 540.6 (0.77), 546.4 (0.42)", "LAK, whole hole": "533.0 (1.10), 536.2 (0.63), 538.3 (0.78), 546.8 (0.37)"}, "edge_eV": {"r²SCAN, whole hole": 531.75, "r²SCAN, half a hole": 531.75, "LAK, whole hole": 531.64}, "mean_energy_eV": {"r²SCAN, whole hole": 538.52, "r²SCAN, half a hole": 538.77, "LAK, whole hole": 538.44}}, "absorption_with_the_defect": {"cross-section_in_Mb_at_every_0.5_eV_from_528_eV": {"r²SCAN, whole hole": "0.00 0.00 0.00 0.00 0.00 0.01 0.03 0.12 0.34 0.73 1.16 1.34 1.23 0.93 0.70 0.68 0.73 0.68 0.61 0.57 0.54 0.56 0.56 0.53 0.49 0.43 0.39 0.34 0.33 0.36 0.37 0.38 0.42 0.42 0.37 0.34 0.36 0.39 0.42 0.44 0.44", "r²SCAN, half a hole": "0.00 0.00 0.00 0.00 0.01 0.02 0.08 0.18 0.35 0.65 0.99 1.30 1.43 1.18 0.91 0.88 0.88 0.85 0.78 0.69 0.68 0.71 0.74 0.73 0.63 0.55 0.47 0.42 0.42 0.41 0.42 0.48 0.51 0.45 0.39 0.40 0.43 0.45 0.46 0.46 0.45", "LAK, whole hole": "0.00 0.00 0.00 0.00 0.00 0.01 0.04 0.15 0.42 0.89 1.29 1.31 1.07 0.80 0.67 0.67 0.71 0.63 0.56 0.53 0.50 0.53 0.55 0.52 0.48 0.41 0.37 0.33 0.32 0.36 0.36 0.37 0.41 0.42 0.36 0.33 0.35 0.39 0.42 0.44 0.42"}, "peaks_in_eV_(and_Mb)": {"r²SCAN, whole hole": "533.5 (1.34), 536.0 (0.73), 544.2 (0.43)", "r²SCAN, half a hole": "533.9 (1.43), 539.2 (0.75), 543.9 (0.51)", "LAK, whole hole": "533.3 (1.35), 535.9 (0.71), 538.8 (0.55), 544.3 (0.42)"}, "edge_eV": {"r²SCAN, whole hole": 531.84, "r²SCAN, half a hole": 531.74, "LAK, whole hole": 531.73}, "mean_energy_eV": {"r²SCAN, whole hole": 538.3, "r²SCAN, half a hole": 538.4, "LAK, whole hole": 538.23}}, "change_from_the_perfect_film_eV": {"edge": {"r²SCAN, whole hole": 0.09, "r²SCAN, half a hole": 0.0, "LAK, whole hole": 0.08}, "mean energy": {"r²SCAN, whole hole": -0.22, "r²SCAN, half a hole": -0.36, "LAK, whole hole": -0.21}}, "run_times": ["r²SCAN ground state, with core levels and field gradients, in VASP, 2 runs (161 to 162 atoms): 465 to 673 s each on 16 vCPUs (AMD EPYC, Intel Xeon).", "r²SCAN single point with a core hole, and its absorption at that density, in VASP, 2 runs (161 to 162 atoms): 1,912 to 2,063 s each on 16 vCPUs (AMD EPYC).", "r²SCAN single point with half a core hole, and its absorption at that density, in VASP, 2 runs (161 to 162 atoms): 1,946 to 2,135 s each on 16 vCPUs (AMD EPYC).", "LAK single point with a core hole, and its absorption at that density, in VASP, 2 runs (161 to 162 atoms): 2,069 to 2,534 s each on 16 vCPUs (AMD EPYC, Intel Xeon).", "LAK ground state, with core levels and field gradients, in VASP, 2 runs (161 to 162 atoms): 692 to 786 s each on 16 vCPUs (Intel Xeon)."]}